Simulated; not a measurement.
{"series": "dissociative adsorption, as the reaction changes (crystal: GaAs; face: (110); cover of the other sites: none; strain: strained by +3.0% in its plane; at two bonded surface atoms (bare Ga and bare As))", "what_changes": "the reaction", "about": "These values are gathered from the members' own records, and the series may have further members that aren't given here. A pair of members is compared in the methods that have both. The methods disagree on it if two put it in opposite orders, each by more than any stated margin, and it's otherwise too close to tell if one is within that margin. Signs are counted likewise. A percentage is null where the mean size is within the margin. Agreement between methods doesn't show that they're right.", "quantities": [{"quantity": "the barrier from the lowest earlier minimum on the surface to the saddle, in eV", "methods_and_checks": ["Plane-wave PAW DFT on slabs in the DFT code, with no zero-point terms. A learned potential proposed the structures, r²SCAN+rVV10 converged them, and any other method is a single point on those. This sort of step missed our check against measurements. Against 3 measured activation energies of hydrides' and HCl's sticking on Si(001) and Ge(001), with zero-point terms added and the lowest of our mechanisms for each, r²SCAN+rVV10 was off by 0.33 eV on average (98% of their mean size), and too low in each. On the same structures the error was 0.26 eV (77%) in HSE06-D3(BJ), 0.21 eV (62%) in rev-vdW-DF2, 0.19 eV (57%) in RPBE. An apparent activation energy of sticking is only a rough measure of the saddle's energy from the gas. RPBE has no dispersion term, so can put a state that dispersion binds, as it does a large adsorbed molecule, far too high. The methods' agreement is therefore also counted without it."], "members": [{"member": "AsH₃(g) → AsH₂* + H*", "r²SCAN+rVV10": 1.1, "HSE06-D3(BJ)": 1.16, "rev-vdW-DF2": 1.08, "RPBE": 1.1, "ωB97M-V": 1.42}, {"member": "Ga(CH₃)₃(g) → Ga(CH₃)₂* + CH₃*", "note": "A path with no barrier was found."}, {"member": "PH₃(g) → PH₂* + H*", "r²SCAN+rVV10": 1.28, "HSE06-D3(BJ)": 1.34, "rev-vdW-DF2": 1.26, "RPBE": 1.25, "ωB97M-V": 1.58}], "agreement": {"margin": 0.03, "all methods but RPBE": {"on_each_member's_sign": {"agree": 2, "disagree": 0}, "on_each_pair's_order": {"agree": 1, "disagree": 0}}, "all methods": {"on_each_member's_sign": {"agree": 2, "disagree": 0}, "on_each_pair's_order": {"agree": 1, "disagree": 0}}, "HSE06-D3(BJ) against r²SCAN+rVV10": {"on_each_member's_sign": {"agree": 2, "disagree": 0}, "on_each_pair's_order": {"agree": 1, "disagree": 0}, "mean_difference": 0.06, "mean_absolute_difference_as_percent_of_the_mean_size": 5.0, "mean_absolute_difference_in_changes_between_members_as_percent_of_their_mean_size": 0.0}, "rev-vdW-DF2 against r²SCAN+rVV10": {"on_each_member's_sign": {"agree": 2, "disagree": 0}, "on_each_pair's_order": {"agree": 1, "disagree": 0}, "mean_difference": -0.02, "mean_absolute_difference_as_percent_of_the_mean_size": 1.7, "mean_absolute_difference_in_changes_between_members_as_percent_of_their_mean_size": 0.0}, "ωB97M-V against r²SCAN+rVV10": {"on_each_member's_sign": {"agree": 2, "disagree": 0}, "on_each_pair's_order": {"agree": 1, "disagree": 0}, "mean_difference": 0.31, "mean_absolute_difference_as_percent_of_the_mean_size": 26.1, "mean_absolute_difference_in_changes_between_members_as_percent_of_their_mean_size": 11.1}, "RPBE against r²SCAN+rVV10": {"on_each_member's_sign": {"agree": 2, "disagree": 0}, "on_each_pair's_order": {"agree": 1, "disagree": 0}, "mean_difference": -0.015, "mean_absolute_difference_as_percent_of_the_mean_size": 1.3, "mean_absolute_difference_in_changes_between_members_as_percent_of_their_mean_size": 16.7}}}, {"quantity": "the largest rise on the whole way from the reactants to the products, any desorption included, in eV", "methods_and_checks": ["Plane-wave PAW DFT on slabs in the DFT code, with no zero-point terms. A learned potential proposed the structures, r²SCAN+rVV10 converged them, and any other method is a single point on those. This sort of step missed our check against measurements. Against 3 measured activation energies of hydrides' and HCl's sticking on Si(001) and Ge(001), with zero-point terms added and the lowest of our mechanisms for each, r²SCAN+rVV10 was off by 0.33 eV on average (98% of their mean size), and too low in each. On the same structures the error was 0.26 eV (77%) in HSE06-D3(BJ), 0.21 eV (62%) in rev-vdW-DF2, 0.19 eV (57%) in RPBE. An apparent activation energy of sticking is only a rough measure of the saddle's energy from the gas. RPBE has no dispersion term, so can put a state that dispersion binds, as it does a large adsorbed molecule, far too high. The methods' agreement is therefore also counted without it."], "members": [{"member": "AsH₃(g) → AsH₂* + H*", "r²SCAN+rVV10": 1.1, "HSE06-D3(BJ)": 1.16, "rev-vdW-DF2": 1.08, "RPBE": 1.1, "ωB97M-V": 1.42}, {"member": "Ga(CH₃)₃(g) → Ga(CH₃)₂* + CH₃*", "note": "A path with no barrier was found. The rise from the adsorbed complex is unknown."}, {"member": "PH₃(g) → PH₂* + H*", "r²SCAN+rVV10": 1.28, "HSE06-D3(BJ)": 1.34, "rev-vdW-DF2": 1.26, "RPBE": 1.25, "ωB97M-V": 1.58}], "agreement": {"margin": 0.03, "all methods but RPBE": {"on_each_member's_sign": {"agree": 2, "disagree": 0}, "on_each_pair's_order": {"agree": 1, "disagree": 0}}, "all methods": {"on_each_member's_sign": {"agree": 2, "disagree": 0}, "on_each_pair's_order": {"agree": 1, "disagree": 0}}, "HSE06-D3(BJ) against r²SCAN+rVV10": {"on_each_member's_sign": {"agree": 2, "disagree": 0}, "on_each_pair's_order": {"agree": 1, "disagree": 0}, "mean_difference": 0.06, "mean_absolute_difference_as_percent_of_the_mean_size": 5.0, "mean_absolute_difference_in_changes_between_members_as_percent_of_their_mean_size": 0.0}, "rev-vdW-DF2 against r²SCAN+rVV10": {"on_each_member's_sign": {"agree": 2, "disagree": 0}, "on_each_pair's_order": {"agree": 1, "disagree": 0}, "mean_difference": -0.02, "mean_absolute_difference_as_percent_of_the_mean_size": 1.7, "mean_absolute_difference_in_changes_between_members_as_percent_of_their_mean_size": 0.0}, "ωB97M-V against r²SCAN+rVV10": {"on_each_member's_sign": {"agree": 2, "disagree": 0}, "on_each_pair's_order": {"agree": 1, "disagree": 0}, "mean_difference": 0.31, "mean_absolute_difference_as_percent_of_the_mean_size": 26.1, "mean_absolute_difference_in_changes_between_members_as_percent_of_their_mean_size": 11.1}, "RPBE against r²SCAN+rVV10": {"on_each_member's_sign": {"agree": 2, "disagree": 0}, "on_each_pair's_order": {"agree": 1, "disagree": 0}, "mean_difference": -0.015, "mean_absolute_difference_as_percent_of_the_mean_size": 1.3, "mean_absolute_difference_in_changes_between_members_as_percent_of_their_mean_size": 16.7}}}, {"quantity": "the saddle's energy from the gas, in eV", "methods_and_checks": ["Plane-wave PAW DFT on slabs in the DFT code, with no zero-point terms. A learned potential proposed the structures, r²SCAN+rVV10 converged them, and any other method is a single point on those. This sort of step missed our check against measurements. Against 3 measured activation energies of hydrides' and HCl's sticking on Si(001) and Ge(001), with zero-point terms added and the lowest of our mechanisms for each, r²SCAN+rVV10 was off by 0.33 eV on average (98% of their mean size), and too low in each. On the same structures the error was 0.26 eV (77%) in HSE06-D3(BJ), 0.21 eV (62%) in rev-vdW-DF2, 0.19 eV (57%) in RPBE. An apparent activation energy of sticking is only a rough measure of the saddle's energy from the gas. RPBE has no dispersion term, so can put a state that dispersion binds, as it does a large adsorbed molecule, far too high. The methods' agreement is therefore also counted without it."], "members": [{"member": "AsH₃(g) → AsH₂* + H*", "r²SCAN+rVV10": 0.44, "HSE06-D3(BJ)": 0.32, "rev-vdW-DF2": 0.57, "RPBE": 1.03, "ωB97M-V": 0.76}, {"member": "Ga(CH₃)₃(g) → Ga(CH₃)₂* + CH₃*", "note": "A path with no barrier was found."}, {"member": "PH₃(g) → PH₂* + H*", "r²SCAN+rVV10": 0.45, "HSE06-D3(BJ)": 0.38, "rev-vdW-DF2": 0.6, "RPBE": 1.04, "ωB97M-V": 0.8}], "agreement": {"margin": 0.03, "all methods but RPBE": {"on_each_member's_sign": {"agree": 2, "disagree": 0}, "on_each_pair's_order": {"agree": 0, "disagree": 0, "too_close_to_tell": 1}}, "all methods": {"on_each_member's_sign": {"agree": 2, "disagree": 0}, "on_each_pair's_order": {"agree": 0, "disagree": 0, "too_close_to_tell": 1}}, "HSE06-D3(BJ) against r²SCAN+rVV10": {"on_each_member's_sign": {"agree": 2, "disagree": 0}, "on_each_pair's_order": {"agree": 0, "disagree": 0, "too_close_to_tell": 1}, "mean_difference": -0.095, "mean_absolute_difference_as_percent_of_the_mean_size": 21.3, "mean_absolute_difference_in_changes_between_members_as_percent_of_their_mean_size": null}, "rev-vdW-DF2 against r²SCAN+rVV10": {"on_each_member's_sign": {"agree": 2, "disagree": 0}, "on_each_pair's_order": {"agree": 0, "disagree": 0, "too_close_to_tell": 1}, "mean_difference": 0.14, "mean_absolute_difference_as_percent_of_the_mean_size": 31.5, "mean_absolute_difference_in_changes_between_members_as_percent_of_their_mean_size": null}, "ωB97M-V against r²SCAN+rVV10": {"on_each_member's_sign": {"agree": 2, "disagree": 0}, "on_each_pair's_order": {"agree": 0, "disagree": 0, "too_close_to_tell": 1}, "mean_difference": 0.335, "mean_absolute_difference_as_percent_of_the_mean_size": 75.3, "mean_absolute_difference_in_changes_between_members_as_percent_of_their_mean_size": null}, "RPBE against r²SCAN+rVV10": {"on_each_member's_sign": {"agree": 2, "disagree": 0}, "on_each_pair's_order": {"agree": 0, "disagree": 0, "too_close_to_tell": 1}, "mean_difference": 0.59, "mean_absolute_difference_as_percent_of_the_mean_size": 132.6, "mean_absolute_difference_in_changes_between_members_as_percent_of_their_mean_size": null}}}, {"quantity": "the adsorption energy, in eV", "methods_and_checks": ["Plane-wave PAW DFT on slabs in the DFT code, with no zero-point terms. A learned potential proposed the structures, r²SCAN+rVV10 converged them, and any other method is a single point on those. This sort of step missed our check against measurements. Against 3 measured activation energies of hydrides' and HCl's sticking on Si(001) and Ge(001), with zero-point terms added and the lowest of our mechanisms for each, r²SCAN+rVV10 was off by 0.33 eV on average (98% of their mean size), and too low in each. On the same structures the error was 0.26 eV (77%) in HSE06-D3(BJ), 0.21 eV (62%) in rev-vdW-DF2, 0.19 eV (57%) in RPBE. An apparent activation energy of sticking is only a rough measure of the saddle's energy from the gas. RPBE has no dispersion term, so can put a state that dispersion binds, as it does a large adsorbed molecule, far too high. The methods' agreement is therefore also counted without it."], "members": [{"member": "AsH₃(g) → AsH₂* + H*", "r²SCAN+rVV10": -0.66, "HSE06-D3(BJ)": -0.84, "rev-vdW-DF2": -0.51, "RPBE": -0.07, "ωB97M-V": -0.66}, {"member": "Ga(CH₃)₃(g) → Ga(CH₃)₂* + CH₃*", "r²SCAN+rVV10": -0.96, "HSE06-D3(BJ)": -1.11, "rev-vdW-DF2": -0.77, "RPBE": 0.16, "ωB97M-V": -0.95}, {"member": "PH₃(g) → PH₂* + H*", "r²SCAN+rVV10": -0.83, "HSE06-D3(BJ)": -0.96, "rev-vdW-DF2": -0.66, "RPBE": -0.21, "ωB97M-V": -0.78}], "agreement": {"margin": 0.03, "all methods but RPBE": {"on_each_member's_sign": {"agree": 3, "disagree": 0}, "on_each_pair's_order": {"agree": 3, "disagree": 0}}, "all methods": {"on_each_member's_sign": {"agree": 2, "disagree": 1}, "on_each_pair's_order": {"agree": 1, "disagree": 2}}, "HSE06-D3(BJ) against r²SCAN+rVV10": {"on_each_member's_sign": {"agree": 3, "disagree": 0}, "on_each_pair's_order": {"agree": 3, "disagree": 0}, "mean_difference": -0.153, "mean_absolute_difference_as_percent_of_the_mean_size": 18.8, "mean_absolute_difference_in_changes_between_members_as_percent_of_their_mean_size": 16.7}, "rev-vdW-DF2 against r²SCAN+rVV10": {"on_each_member's_sign": {"agree": 3, "disagree": 0}, "on_each_pair's_order": {"agree": 3, "disagree": 0}, "mean_difference": 0.17, "mean_absolute_difference_as_percent_of_the_mean_size": 20.8, "mean_absolute_difference_in_changes_between_members_as_percent_of_their_mean_size": 13.3}, "ωB97M-V against r²SCAN+rVV10": {"on_each_member's_sign": {"agree": 3, "disagree": 0}, "on_each_pair's_order": {"agree": 3, "disagree": 0}, "mean_difference": 0.02, "mean_absolute_difference_as_percent_of_the_mean_size": 2.4, "mean_absolute_difference_in_changes_between_members_as_percent_of_their_mean_size": 16.7}, "RPBE against r²SCAN+rVV10": {"on_each_member's_sign": {"agree": 2, "disagree": 1}, "on_each_pair's_order": {"agree": 1, "disagree": 2}, "mean_difference": 0.777, "mean_absolute_difference_as_percent_of_the_mean_size": 95.1, "mean_absolute_difference_in_changes_between_members_as_percent_of_their_mean_size": 176.7}}}, {"quantity": "the reaction energy, in eV", "methods_and_checks": ["Plane-wave PAW DFT on slabs in the DFT code, with no zero-point terms. A learned potential proposed the structures, r²SCAN+rVV10 converged them, and any other method is a single point on those. This sort of step missed our check against measurements. Against 3 measured activation energies of hydrides' and HCl's sticking on Si(001) and Ge(001), with zero-point terms added and the lowest of our mechanisms for each, r²SCAN+rVV10 was off by 0.33 eV on average (98% of their mean size), and too low in each. On the same structures the error was 0.26 eV (77%) in HSE06-D3(BJ), 0.21 eV (62%) in rev-vdW-DF2, 0.19 eV (57%) in RPBE. An apparent activation energy of sticking is only a rough measure of the saddle's energy from the gas. RPBE has no dispersion term, so can put a state that dispersion binds, as it does a large adsorbed molecule, far too high. The methods' agreement is therefore also counted without it."], "members": [{"member": "AsH₃(g) → AsH₂* + H*", "r²SCAN+rVV10": -0.81, "HSE06-D3(BJ)": -0.99, "rev-vdW-DF2": -0.65, "RPBE": -0.2, "ωB97M-V": -0.83}, {"member": "Ga(CH₃)₃(g) → Ga(CH₃)₂* + CH₃*", "r²SCAN+rVV10": -1.46, "HSE06-D3(BJ)": -1.67, "rev-vdW-DF2": -1.21, "RPBE": -0.21, "ωB97M-V": -1.53}, {"member": "PH₃(g) → PH₂* + H*", "r²SCAN+rVV10": -0.64, "HSE06-D3(BJ)": -0.78, "rev-vdW-DF2": -0.48, "RPBE": -0.06, "ωB97M-V": -0.64}], "agreement": {"margin": 0.03, "all methods but RPBE": {"on_each_member's_sign": {"agree": 3, "disagree": 0}, "on_each_pair's_order": {"agree": 3, "disagree": 0}}, "all methods": {"on_each_member's_sign": {"agree": 3, "disagree": 0}, "on_each_pair's_order": {"agree": 2, "disagree": 0, "too_close_to_tell": 1}}, "HSE06-D3(BJ) against r²SCAN+rVV10": {"on_each_member's_sign": {"agree": 3, "disagree": 0}, "on_each_pair's_order": {"agree": 3, "disagree": 0}, "mean_difference": -0.177, "mean_absolute_difference_as_percent_of_the_mean_size": 18.2, "mean_absolute_difference_in_changes_between_members_as_percent_of_their_mean_size": 8.5}, "rev-vdW-DF2 against r²SCAN+rVV10": {"on_each_member's_sign": {"agree": 3, "disagree": 0}, "on_each_pair's_order": {"agree": 3, "disagree": 0}, "mean_difference": 0.19, "mean_absolute_difference_as_percent_of_the_mean_size": 19.6, "mean_absolute_difference_in_changes_between_members_as_percent_of_their_mean_size": 11.0}, "ωB97M-V against r²SCAN+rVV10": {"on_each_member's_sign": {"agree": 3, "disagree": 0}, "on_each_pair's_order": {"agree": 3, "disagree": 0}, "mean_difference": -0.03, "mean_absolute_difference_as_percent_of_the_mean_size": 3.1, "mean_absolute_difference_in_changes_between_members_as_percent_of_their_mean_size": 8.5}, "RPBE against r²SCAN+rVV10": {"on_each_member's_sign": {"agree": 3, "disagree": 0}, "on_each_pair's_order": {"agree": 2, "disagree": 0, "too_close_to_tell": 1}, "mean_difference": 0.813, "mean_absolute_difference_as_percent_of_the_mean_size": 83.8, "mean_absolute_difference_in_changes_between_members_as_percent_of_their_mean_size": 81.7}}}]}